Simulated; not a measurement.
{"material": "amorphous SiO₂/largely crystalline HfO₂ with an oxide layer of 75% Ce and 25% Sr", "family": "dipole layers between amorphous silica and largely crystalline hafnia", "design": {"dopant": "Sr", "codopant": "Ce", "share": 75}, "added_cations_1e14_per_cm2": {"Ce": 5.44, "Sr": 1.81}, "method": "Learned potentials made this structure. NEP89 quenched the two films, and PET-MAD relaxed them, and then, with every mass set to 25 u, melted the middle of the stack at 5000 K, held it at 3200 K for 4.5 ps, cooled it to 1400 K in 9 ps and then to 100 K, and relaxed it. r²SCAN at 500 eV (PAW, Γ point, dipole correction) then relaxed it for up to 12 steps, towards 0.12 eV/Å. Atoms tagged 0 stayed where the potentials put them, and those tagged 2 moved as one body. The undoped stacks' and crystalline oxides' values were calculated beforehand in the DFT code, with the same PAW files. A threshold shift is the vacuum step of a blank, which is the same stack with a layer of HfO₂, less this stack's.", "check_against_measurements": "This method missed its check: for six elements, differences between mean shifts were 0.32 V off, where 0.25 was allowed and predicting no change gives 0.44. That supports a large change's direction, and not its size. The other quantities are unchecked. No measured shift was compared for Ce. Measured with Sr alone, in other stacks: the most negative of five caps of unknown dose (Kirsch et al., Applied Physics Letters, 2008), whose shifts were 0.25 to 0.6 V in size (Sivasubramani et al., VLSI Symposium 2007).", "limits": "There is no silicon channel, gate metal or fixed charge, and the layer was put at the interface by hand. The potentials have no explicit long-range electrostatics. PET-MAD's energies favour large dipoles more than r²SCAN's do, so it probably exaggerates differences between layers. The slab's free faces can set its gap. The melt's height is fixed by an assumed volume for each oxide, which the added thickness mostly repeats.", "note": "This is one small glass. Its step scatters from glass to glass by 0.6 to 1.2 V, depending on the layer, so only the mean of many is a prediction. A state's shares are as the DFT code divides it among the atoms, and another division would give other shares.", "zero_of_the_shifts": "The blank only adds HfO₂ to HfO₂, which should shift nothing, yet its vacuum step lies 0.26 ± 0.05 V from that of the stack with no layer, for an unknown cause. So the zero of these shifts is unsure by about that much, and those from the blank were mostly more negative than the measured ones.", "threshold_shift_of_all_cells_V": {"mean": -0.599, "standard_error": 0.063, "cells": 122, "mean_from_the_stack_with_no_layer": -0.347}, "r2SCAN": {"vacuum_step_hafnia_less_silica_eV": -1.054, "slab_gap_eV": 1.625, "highest_filled_state_shares": {"O": 0.92, "Si": 0.01, "Hf": 0.02, "Ce": 0.05, "Sr": 0.0}, "lowest_empty_state_shares": {"O": 0.06, "Si": 0.0, "Hf": 0.0, "Ce": 0.94, "Sr": 0.0}, "threshold_shift_V": -0.517, "largest_force_left_eV_per_angstrom": 0.416, "dopants": {"Ce": {"effective_coordination_number": 4.86, "oxygen_bond_angstrom": 2.22, "share_of_its_oxygens_on_Si": 0.42, "share_of_its_oxygens_on_Hf": 0.7}, "Sr": {"effective_coordination_number": 5.18, "oxygen_bond_angstrom": 2.543, "share_of_its_oxygens_on_Si": 0.58, "share_of_its_oxygens_on_Hf": 0.42}}, "Si_O_Si_bridges": 39, "oxygens_on_one_Si": 19, "O_O_bonds": 0}, "structure_from_the_learned_potentials": {"cell_angstrom": [10.5, 10.5, 29.0], "elements": "O Si Si O O Si Si O O Si O O O O O O Si Si O O O O O Si O O O O O Si O O Si Si Si O O O O O Si O Si O O Si O Si O O O O O O Si Si Si O Si O Si O O O O O Si Si Si O O O O O O O Hf O O Hf Hf O Hf O Hf O O Hf O O O Hf O O Hf O Hf O O Hf O O O O Hf O O O Hf Hf O O O Hf O Hf O Hf O O O Hf O Hf O Hf O O O Hf O O Hf O O Hf O Hf O O O Hf O O Ce O O O O Ce Ce Sr O O O O Sr O Ce Ce O O O O Ce O", "tags": "0111011010010010000011001111000001011000110100110100011000110100110110001221211212112121121222211112112222122112222121112112211212111221221121221111111111111111111111", "positions_angstrom": [[3.617, 1.126, 7.198], [6.461, 6.099, 12.277], [7.135, 1.926, 10.873], [6.374, 1.238, 12.098], [2.63, 7.328, 5.371], [3.643, 3.374, 14.803], [1.486, 1.137, 10.679], [6.095, 4.151, 5.608], [7.997, 3.528, 14.059], [1.507, 3.139, 5.994], [9.418, 0.23, 5.825], [1.38, 7.944, 9.523], [2.141, 4.634, 5.755], [0.182, 6.115, 5.817], [6.074, 2.76, 9.941], [10.441, 2.784, 5.662], [6.279, 2.517, 5.799], [1.749, 6.162, 6.147], [7.219, 9.412, 6.677], [8.988, 1.961, 7.748], [1.957, 10.178, 11.182], [0.654, 5.684, 10.643], [2.459, 2.173, 5.097], [8.832, 9.543, 6.778], [5.871, 6.732, 10.874], [4.021, 8.633, 10.582], [1.561, 8.125, 18.229], [2.148, 7.732, 12.416], [9.32, 8.074, 6.382], [2.61, 7.685, 8.467], [4.846, 8.746, 6.138], [6.202, 2.205, 7.398], [6.778, 5.261, 6.599], [8.738, 2.411, 15.219], [9.443, 6.507, 6.753], [8.017, 0.929, 9.969], [9.65, 7.683, 10.73], [1.699, 2.822, 7.589], [9.465, 6.393, 8.385], [7.808, 2.2, 5.347], [9.228, 7.124, 16.323], [3.165, 2.236, 13.688], [3.26, 8.761, 5.915], [3.857, 1.278, 18.066], [5.09, 1.649, 5.082], [9.194, 1.832, 6.123], [2.706, 1.798, 9.752], [2.936, 9.027, 11.798], [9.324, 9.931, 8.276], [8.143, 5.676, 12.322], [3.969, 6.852, 8.781], [2.619, 8.9, 7.392], [6.53, 4.688, 8.099], [0.17, 1.105, 9.739], [7.739, 4.055, 12.556], [3.077, 2.262, 8.225], [6.088, 8.315, 7.044], [6.265, 6.781, 6.554], [0.062, 6.858, 9.645], [10.076, 6.344, 15.182], [3.602, 1.123, 5.567], [1.216, 2.1, 11.953], [8.343, 5.433, 6.254], [1.749, 6.509, 7.755], [7.851, 6.269, 16.526], [1.369, 9.754, 20.286], [5.746, 3.326, 8.476], [9.277, 0.892, 8.965], [5.035, 7.639, 9.797], [5.972, 8.356, 8.677], [3.092, 10.142, 5.064], [4.138, 3.494, 8.325], [1.261, 1.131, 18.175], [0.247, 8.026, 21.912], [0.296, 9.777, 23.867], [6.956, 8.002, 18.418], [1.661, 9.775, 22.392], [3.95, 2.751, 20.096], [6.665, 9.889, 20.274], [6.91, 2.769, 22.41], [0.231, 7.935, 19.72], [5.499, 1.024, 21.922], [9.783, 10.165, 14.759], [5.566, 10.043, 15.211], [9.502, 4.52, 23.502], [7.745, 3.168, 16.378], [8.354, 9.773, 23.932], [0.188, 4.727, 19.786], [9.767, 6.962, 17.868], [8.022, 4.518, 22.124], [9.08, 8.74, 16.133], [6.91, 6.27, 22.41], [3.097, 9.774, 23.926], [8.356, 6.273, 23.932], [1.661, 2.774, 22.389], [4.211, 9.677, 19.618], [5.524, 8.127, 19.841], [2.181, 6.24, 15.907], [8.474, 0.851, 15.893], [6.913, 9.771, 22.406], [8.986, 4.261, 18.845], [10.219, 3.013, 15.648], [5.54, 2.769, 23.883], [5.495, 4.518, 21.924], [1.66, 6.276, 22.392], [2.776, 8.026, 22.108], [3.841, 4.354, 18.217], [8.025, 8.021, 22.119], [9.5, 8.022, 23.502], [5.138, 4.536, 19.805], [1.487, 6.247, 20.206], [5.496, 8.014, 21.923], [8.355, 2.768, 23.936], [9.502, 1.022, 23.501], [5.541, 6.267, 23.883], [1.036, 2.165, 14.037], [0.245, 4.524, 21.911], [5.163, 1.036, 19.767], [8.219, 3.047, 11.421], [4.293, 6.487, 19.643], [0.297, 2.775, 23.868], [0.86, 4.779, 15.725], [6.552, 2.806, 20.203], [4.243, 4.523, 23.504], [5.54, 9.771, 23.873], [2.573, 2.809, 18.473], [9.532, 9.543, 19.299], [2.779, 1.023, 22.106], [1.159, 2.828, 20.15], [4.244, 8.022, 23.504], [4.948, 6.075, 16.398], [3.843, 9.621, 12.996], [0.138, 0.828, 19.775], [2.774, 4.527, 22.108], [0.296, 6.273, 23.869], [7.611, 2.843, 18.354], [0.25, 1.029, 21.91], [4.245, 1.022, 23.503], [6.667, 6.219, 20.329], [1.189, 4.491, 17.968], [8.027, 1.021, 22.116], [7.952, 6.12, 18.712], [3.098, 2.774, 23.919], [3.098, 6.276, 23.924], [10.413, 7.004, 12.549], [5.08, 2.835, 15.339], [9.79, 8.776, 13.359], [8.977, 1.472, 18.874], [9.527, 1.516, 13.849], [2.997, 6.391, 17.829], [5.137, 0.746, 13.866], [2.53, 4.324, 11.835], [3.858, 4.801, 14.107], [6.486, 4.627, 18.267], [9.405, 6.38, 20.181], [6.134, 4.461, 12.371], [3.958, 7.576, 14.593], [6.054, 6.788, 13.634], [7.879, 10.011, 17.97], [2.751, 9.904, 17.836], [3.855, 8.377, 17.078], [6.44, 1.105, 18.169], [1.1, 0.331, 14.999], [1.021, 4.285, 13.764], [6.206, 4.91, 15.539], [2.39, 3.22, 15.889]]}, "structure_after_r2SCAN": {"cell_angstrom": [10.5, 10.5, 29.0], "elements": "O Si Si O O Si Si O O Si O O O O O O Si Si O O O O O Si O O O O O Si O O Si Si Si O O O O O Si O Si O O Si O Si O O O O O O Si Si Si O Si O Si O O O O O Si Si Si O O O O O O O Hf O O Hf Hf O Hf O Hf O O Hf O O O Hf O O Hf O Hf O O Hf O O O O Hf O O O Hf Hf O O O Hf O Hf O Hf O O O Hf O Hf O Hf O O O Hf O O Hf O O Hf O Hf O O O Hf O O Ce O O O O Ce Ce Sr O O O O Sr O Ce Ce O O O O Ce O", "tags": "0111011010010010000011001111000001011000110100110100011000110100110110001221211212112121121222211112112222122112222121112112211212111221221121221111111111111111111111", "positions_angstrom": [[3.617, 1.126, 7.198], [6.417, 6.302, 12.186], [7.171, 2.015, 10.84], [6.494, 1.425, 12.167], [2.63, 7.328, 5.371], [3.519, 3.602, 14.646], [1.458, 1.268, 10.639], [6.095, 4.151, 5.608], [7.945, 3.765, 13.764], [1.507, 3.139, 5.994], [9.418, 0.23, 5.825], [1.365, 7.995, 9.486], [2.141, 4.634, 5.755], [0.182, 6.115, 5.817], [6.016, 2.726, 9.932], [10.441, 2.784, 5.662], [6.279, 2.517, 5.799], [1.749, 6.162, 6.147], [7.219, 9.412, 6.677], [8.988, 1.961, 7.748], [1.898, 10.326, 11.198], [0.616, 5.807, 10.618], [2.459, 2.173, 5.097], [8.832, 9.543, 6.778], [5.792, 6.907, 10.834], [3.954, 8.816, 10.436], [1.102, 8.72, 17.656], [2.248, 7.958, 12.38], [9.32, 8.074, 6.382], [2.61, 7.685, 8.467], [4.846, 8.746, 6.138], [6.202, 2.205, 7.398], [6.778, 5.261, 6.599], [8.585, 2.787, 14.954], [9.443, 6.507, 6.753], [8.023, 0.948, 9.99], [9.601, 7.806, 10.632], [1.699, 2.822, 7.589], [9.465, 6.393, 8.385], [7.808, 2.2, 5.347], [8.93, 7.505, 15.937], [3.089, 2.394, 13.614], [3.26, 8.761, 5.915], [3.444, 1.787, 17.597], [5.09, 1.649, 5.082], [9.194, 1.832, 6.123], [2.729, 1.807, 9.733], [2.984, 9.256, 11.73], [9.324, 9.931, 8.276], [8.08, 5.91, 12.138], [3.969, 6.852, 8.781], [2.619, 8.9, 7.392], [6.53, 4.688, 8.099], [0.16, 1.159, 9.699], [7.699, 4.287, 12.288], [3.077, 2.262, 8.225], [6.088, 8.315, 7.044], [6.265, 6.781, 6.554], [0.026, 6.943, 9.595], [9.755, 6.657, 14.81], [3.602, 1.123, 5.567], [1.219, 2.335, 11.814], [8.343, 5.433, 6.254], [1.749, 6.509, 7.755], [7.522, 6.728, 16.143], [0.898, 10.302, 19.772], [5.746, 3.326, 8.476], [9.265, 0.896, 8.961], [4.969, 7.749, 9.754], [5.972, 8.356, 8.677], [3.092, 10.142, 5.064], [4.138, 3.494, 8.325], [0.861, 1.671, 17.739], [-0.225, 8.612, 21.408], [-0.177, 10.364, 23.362], [6.543, 8.526, 17.947], [1.189, 10.362, 21.888], [3.515, 3.29, 19.638], [6.175, 10.425, 19.742], [6.438, 3.355, 21.906], [-0.232, 8.516, 19.218], [5.027, 1.61, 21.418], [9.69, 10.494, 14.469], [5.551, 10.325, 15.328], [9.03, 5.106, 22.998], [7.601, 3.584, 16.064], [7.882, 10.359, 23.428], [-0.245, 5.304, 19.308], [9.49, 7.321, 17.462], [7.549, 5.105, 21.619], [8.776, 9.106, 15.714], [6.438, 6.856, 21.906], [2.625, 10.36, 23.422], [7.884, 6.859, 23.428], [1.189, 3.361, 21.885], [3.676, 10.323, 19.325], [4.955, 8.708, 19.254], [1.897, 6.704, 15.466], [8.169, 1.217, 15.415], [6.441, 10.357, 21.902], [8.529, 4.791, 18.534], [10.078, 3.324, 15.383], [5.068, 3.355, 23.378], [5.022, 5.105, 21.42], [1.188, 6.862, 21.888], [2.304, 8.612, 21.604], [3.418, 4.906, 17.791], [7.553, 8.607, 21.614], [9.028, 8.608, 22.998], [4.718, 5.08, 19.34], [1.052, 6.846, 19.668], [5.024, 8.601, 21.419], [7.883, 3.355, 23.431], [9.03, 1.609, 22.997], [5.069, 6.854, 23.378], [0.939, 2.464, 13.877], [-0.227, 5.11, 21.406], [4.726, 1.582, 19.312], [8.192, 3.268, 11.171], [3.814, 6.98, 19.318], [-0.175, 3.361, 23.363], [0.642, 5.19, 15.384], [6.109, 3.366, 19.767], [3.771, 5.109, 23.0], [5.068, 10.358, 23.369], [2.172, 3.324, 18.029], [9.082, 10.072, 18.713], [2.306, 1.61, 21.602], [0.701, 3.397, 19.672], [3.771, 8.608, 23.0], [4.642, 6.5, 16.107], [3.951, 9.921, 12.856], [-0.32, 1.382, 19.288], [2.302, 5.114, 21.604], [-0.176, 6.859, 23.364], [7.216, 3.344, 17.996], [-0.223, 1.615, 21.406], [3.773, 1.608, 22.998], [6.196, 6.772, 19.825], [0.797, 4.994, 17.505], [7.555, 1.608, 21.611], [7.524, 6.658, 18.304], [2.626, 3.36, 23.414], [2.626, 6.862, 23.419], [10.462, 7.248, 12.44], [4.936, 3.095, 15.245], [9.936, 9.11, 13.115], [8.556, 1.966, 18.364], [9.55, 1.776, 13.526], [2.544, 6.916, 17.526], [5.174, 1.052, 13.897], [2.502, 4.529, 11.644], [3.789, 4.987, 13.888], [6.091, 5.125, 17.792], [8.947, 6.984, 19.758], [6.081, 4.668, 12.202], [3.881, 8.004, 14.462], [5.977, 7.003, 13.524], [7.353, 10.491, 17.39], [2.31, 10.449, 17.463], [3.746, 8.797, 17.245], [6.016, 1.658, 17.712], [0.989, 0.61, 14.936], [0.913, 4.57, 13.487], [5.914, 5.298, 15.327], [2.196, 3.584, 15.661]]}, "run_times": ["melt and quench of 2 cells with the learned potential PET-MAD, 64 runs (166 atoms): 2,033 to 5,588 s each on 4 vCPUs (AMD EPYC, Intel Xeon).", "r²SCAN relaxation, 128 runs (166 atoms): 487 to 14,001 s each on 16 vCPUs (AMD EPYC, Intel Xeon).", "HSE06 single point, 4 runs (166 atoms): 531 to 1,068 s each on 16 vCPUs (AMD EPYC, Intel Xeon)."]}